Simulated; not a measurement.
{"formula": "Ba3Ca2Si2N6", "space_group": "C2/c", "property": "point defect", "of": {"defect": "Ca vacancy"}, "method": {"name": "HSE06 supercell at one k-point, with the atoms held where r²SCAN left them after a search in PBEsol, and corrected for its size", "program": "VASP 6.6.1, with our DFT code for the band gap and the permittivities, and pydefect 0.10.1 for the correction"}, "notes": ["Charges from +4 to −2 were calculated, in a supercell of 78 atoms whose images lie 10.1 Å apart. There, at one mean-value k-point, away from Γ, VASP relaxed 38 defect structures with PBEsol, and then, with r²SCAN, the best at each charge that the defect held. A relaxation stops, often at its first step in the second functional, once it is predicted to gain under 4 meV more in the first or 8 meV in the second, and that gain is counted. One that runs out of steps may have up to 50 meV left. The size correction (after Kumagai and Oba) uses a static permittivity of 16.4 to 19.9 by axis.", "At a charge of 0 or above, the vacancy's holes can bond the anions around it in many ways. So further starting structures brought those anions together, or moved one towards the empty site. The most promising new structures, if any, were also relaxed in r²SCAN, and count where it finds them clearly lower. A still lower one isn't ruled out.", "Only the nearest neighbours are listed, so longer bonds may be left out.", "The remaining notes are on the crystal's structure and ground state.", "The gap in r²SCAN is typically 20 to 30% too narrow, by our tests."], "caution": "Some of these results are doubtful; see the notes after them.", "values": {"host_band_gap_eV": 2.63, "stable_charges": null, "transition_levels": [{"charges": "+4/+3", "above_valence_band_eV": null, "below_conduction_band_eV": null}, {"charges": "+3/+2", "above_valence_band_eV": null, "below_conduction_band_eV": null}, {"charges": "+2/-1", "above_valence_band_eV": null, "below_conduction_band_eV": null}, {"charges": "-1/-2", "above_valence_band_eV": 0.81, "below_conduction_band_eV": 1.83}]}, "structure": {"cell": {"a": 10.06, "b": 6.833, "c": 13.288, "beta": 101.51}, "sites": [["Ba", "4e", 0, 0.0964, 0.25], ["Ba", "8f", 0.0599, 0.2373, 0.9923], ["Ca", "8f", 0.152, 0.4406, 0.7174], ["Si", "8f", 0.221, 0.3511, 0.4205], ["N", "8f", 0.0637, 0.4535, 0.3707], ["N", "8f", 0.1671, 0.1036, 0.6613], ["N", "8f", 0.2126, 0.0908, 0.4461]], "relaxed_in": "r²SCAN", "starting_structure": "a calculated one from the Materials Project"}, "ground_state": {"method": "r²SCAN", "program": "our DFT code", "energy_above_hull_meV_per_atom": 0, "magnetic_order": "none"}, "notes_on_the_results": {"notes": ["VASP then ran HSE06 on eight of the defect's structures and on the perfect cell, with the atoms held. Those are the states that were stable in r²SCAN or might become so, and the hybrid hasn't tested any other charge. The valence-band top is the perfect cell's highest level, moved by r²SCAN's step from its k-point to the true top, and the gap of 2.6 eV is HSE06's by our DFT code.", "As the Fermi level rises through the gap, the defect's charge seems to go from +4 to +3, then +2, then −1, then −2. (+4/+3) isn't settled, and came out 0.35 eV above the valence-band top and 2.28 eV below the conduction-band bottom. (+3/+2) isn't settled, and came out 0.39 eV above the valence-band top and 2.24 eV below the conduction-band bottom. (+2/−1) isn't settled: at a charge of 0, a further hole may well be held like the one before it, but this method can't show by how much. Whatever that state's energy, the charges +1 and −1 cross 0.40 eV above the valence-band top and 2.24 eV below the conduction-band bottom, so the acceptor level is at least that deep. The charge of +2 may not be stable at all, since the state at a charge of 0 may lie lower. (−1/−2) lies 0.81 eV above the valence-band top and 1.83 eV below the conduction-band bottom.", "Counting from the valence-band top, the study from r²SCAN's energies, in the same gap, has (+4/+2) at 0.30 eV; (+2/−1) unsettled at 0.41 eV; (−1/−2) at 0.93 eV. Not all of that study's levels are settled.", "At a charge of −2, its 5 nearest N (at first 2.36 to 2.79 Å away) move by 0.1 to 0.5 Å outwards. At a charge of −1, with one unpaired electron and 77% of the atoms' spin on two N, its 5 nearest N (at first 2.36 to 2.79 Å away) move by 0.1 to 0.5 Å outwards. At a charge of +2, one N atom nearby moves 1.9 Å, and then has 1 N at 1.27 Å. At a charge of +3, with one unpaired electron and 61% of the atoms' spin on one N, one N atom nearby moves 2.4 Å, into the empty site, and then has 2 N at 1.43 Å. At a charge of +4, one N atom nearby moves 2.4 Å, into the empty site, and then has 2 N at 1.34 Å.", "At a charge of +2, HSE06 leaves a force of 1.0 eV/Å, net of any in the perfect cell, on an atom, so that state might gain up to some tenths of an eV by relaxing.", "These further numbers aren't settled. By HSE06's own states, at +4, +3, +2, +1, 0, −1 and −2, (0/−1) lies 0.21 eV inside the valence band, and (+2/−1) lies 0.45 eV above the valence-band top.", "HSE06 often makes so wide a gap too narrow, by a few tenths of an eV or, in the widest, by over 2 eV, so levels may lie further from one edge or both than is given, and one just inside the true gap may be missed."], "on_the_method": {"known_error": "This sort of defect wasn't checked systematically, but donors' levels deeper than 0.1 eV were 0.3 eV from measured ones on average, and anion vacancies' 0.5 eV."}}, "run_times": {"this_property": ["Our DFT code, r²SCAN single point (26 atoms, 24 k-points): 15 s on 4 vCPUs (AMD EPYC).", "Our DFT code, HSE06 single point with band energies (26 atoms, 30 k-points, bands at 2 k-points): 3.7 min on 16 vCPUs (AMD EPYC).", "Our DFT code, r²SCAN single point with band energies (26 atoms, 42 k-points, bands at 4 k-points): 9 s on 16 vCPUs (AMD EPYC).", "Our DFT code, r²SCAN DFPT Γ-point phonons, permittivity and Born charges with their ground state (26 atoms, 36 k-points, further k-points of its own for the field's response): 2.3 min on 16 vCPUs (AMD EPYC).", "pydefect, finite-size charge corrections, 49 runs: 2 to 7 s each on 4 vCPUs, summing to 2.2 min.", "Its runs, timed or not, include those on the perfect crystal, and the semilocal search for the defect's structures."]}}